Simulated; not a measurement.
{"formula": "Tl3La2CeSe6", "space_group": "C2/m", "property": "magnetic ordering temperature, exchange couplings and magnons", "method": {"name": "r²SCAN+rVV10 fit to collinear orders' energies, with a classical Monte Carlo", "program": "The DFT code and UppASD 6.0.2", "known_error": "Our tests had too few crystals with such spins to give its error."}, "notes": ["These values belong to the calculated collinear order, which may well not be the real one, and another order would have others.", "The couplings are from the energies of collinear orders, with the relaxed crystal held. 10 runs were made, in cells of up to 24 atoms. The k-meshes have 12 to 18 points.", "The Curie–Weiss temperature is much rougher than an ordering temperature, and can have the wrong sign where couplings compete.", "With the same couplings, quantum spins S would have mean-field and Curie–Weiss temperatures (S + 1)/S times as large as these classical ones.", "The remaining notes are on the crystal's structure and ground state.", "r²SCAN leaves the 4f electron of trivalent Ce at the Fermi level, which can make an insulator a metal. A partly filled 4f shell has several states in r²SCAN, and a calculation can end in one that is up to 0.1 eV per atom above the lowest.", "r²SCAN+rVV10 can choose the wrong magnetic order, or give one to a crystal that really has none."], "caution": "Some of these results are doubtful; see the notes after them.", "structure": {"cell": {"a": 7.57, "b": 13.11, "c": 8.016, "beta": 108.35}, "sites": [["Tl", "2a", 0, 0, 0], ["Tl", "4g", 0, 0.333, 0], ["La", "4h", 0, 0.1667, 0.5], ["Ce", "2d", 0, 0.5, 0.5], ["Se", "4i", 0.241, 0, 0.7147], ["Se", "8j", 0.2366, 0.3348, 0.714]], "relaxed_in": "r²SCAN+rVV10", "starting_structure": "a calculated one from the Alexandria database"}, "values": {"curie_temperature_K": null}, "ground_state": {"method": "r²SCAN+rVV10", "program": "dft", "energy_above_hull_meV_per_atom": 0, "magnetic_order": "ferromagnetic", "kind_of_order_is_decided_in_this_method": false}, "notes_on_the_results": {"notes": ["Those differ slightly, which adds to the error of any difference between the runs, and can by itself fail a check.", "Because of the f moments of Ce, none of the figures below is given as a value.", "They are fitted to E = −Σ J e·e over pairs of unit vectors, so a positive J favours parallel spins. There are 4 couplings, out to 9.1 Å, which take in those of longer bonds. Of the couplings, 1 is too small to tell from none, and taken as none. The fit misses the energies by 0.01 meV per spin, where those energies span 0.31 meV per spin. The spins are Ce 1.0 μB, by the orders' net moments. Spin–orbit coupling is left out, and the functional describes the f moments of Ce badly, so what follows may be far from the truth. One of the orders lies 0.06 meV per spin below the calculated order.", "The chief couplings in meV, each with the first atom's number of such neighbours: Ce–Ce +0.07 (2 at 7.57 Å), +0.06 (4 at 7.57 Å), −0.03 (2 at 9.13 Å).", "All of one atom's couplings add up to: Ce +0.32 meV.", "Cooled in UppASD, the model ends in another collinear order, 0.05 meV per spin below this order. That gain is 25.3% of the cooled state's energy. In that state the Ce–Ce pairs at 9.13 Å that are parallel in this order have a mean cosine of −1.00.", "In a classical Monte Carlo (UppASD) the cooled state orders at 1.2 K, against 1.6 K in mean field. That state isn't the collinear order that was calculated. The Curie–Weiss temperature is +1.2 K for these classical spins.", "The remaining notes are on the crystal's structure and ground state.", "The magnetic order is undecided, since the lowest states are too close to rank with confidence. The spins lie 7.6 Å or more apart and hardly couple, so they would be paramagnetic at all but the lowest temperatures.", "Beside the open 4f shell of trivalent Ce, the gap in r²SCAN+rVV10 usually opens at the 4f levels, and one of this size was typically a third of HSE06's in our tests."]}, "run_times": {"this_property": ["r²SCAN+rVV10 single point, 6 runs (24 atoms, 12 k-points, spin-polarised): 63 s to 3.8 min each on 16 vCPUs (Intel Xeon), summing to 11 min.", "r²SCAN+rVV10 single point, 4 runs (24 atoms, 18 k-points, spin-polarised): 26 s to 1.7 min each on 16 vCPUs (Intel Xeon), summing to 3.3 min.", "UppASD, classical Heisenberg Monte Carlo temperature scan with the model's ground state (1 spin and 4 couplings per cell, supercells of some thousands of spins): 26 s on 16 vCPUs (Intel Xeon).", "Together these used 3.9 vCPU-hours."]}}